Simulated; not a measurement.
{"formula": "Ca3In4Al2", "space_group": "C2/m", "property": "electric field gradients and quadrupole couplings", "method": {"name": "r²SCAN", "program": "dft", "known_error": "In our tests on 74 crystals, 83 quadrupole couplings of various elements lay typically 10% from the measured ones, and within 25% four times in five, though small ones can be far off."}, "notes": ["The gradients are for atoms at rest. Vzz is the tensor's principal value of largest size. A coupling is the size of eQVzz/h, for the isotope's tabulated quadrupole moment Q (Stone, IAEA, INDC(NDS)-0833, 2021). A site's number counts its element's sites in the structure's order.", "Spin–orbit coupling is left out, which can move the gradients at and beside In. In our tests it moved some heavy elements' by next to nothing, and Bi's in Bi₂Se₃ by over half."], "values": {"sites": {"Ca1": {"Vzz_1e21_V_per_m2": -0.97, "asymmetry": 0.75, "isotope": "43Ca", "quadrupole_coupling_size_MHz": 0.96, "highest_NQR_line_MHz": 0.194}, "Ca2": {"Vzz_1e21_V_per_m2": -0.62, "asymmetry": 0.25, "isotope": "43Ca", "quadrupole_coupling_size_MHz": 0.608, "highest_NQR_line_MHz": 0.13}, "In1": {"Vzz_1e21_V_per_m2": 10.3, "asymmetry": 0.02, "isotope": "115In", "quadrupole_coupling_size_MHz": 193, "highest_NQR_line_MHz": 32.2}, "In2": {"Vzz_1e21_V_per_m2": 8.45, "asymmetry": 0.19, "isotope": "115In", "quadrupole_coupling_size_MHz": 158, "highest_NQR_line_MHz": 26.2}, "Al": {"Vzz_1e21_V_per_m2": 1.79, "asymmetry": 0.09, "Vzz_axis": "at 82° to its shortest bond (to In)", "isotope": "27Al", "quadrupole_coupling_size_MHz": 6.34, "highest_NQR_line_MHz": 1.9}}}, "structure": {"cell": {"a": 11.462, "b": 4.781, "c": 9.127, "beta": 111.6}, "sites": [["Ca", "2a", 0, 0, 0], ["Ca", "4i", 0.3244, 0, 0.3344], ["In", "4i", 0.0709, 0, 0.4027], ["In", "4i", 0.3122, 0, 0.9769], ["Al", "4i", 0.4152, 0, 0.743]], "relaxed_in": "r²SCAN", "starting_structure": "a calculated one from the Alexandria database"}, "ground_state": {"method": "r²SCAN", "program": "dft", "energy_above_hull_meV_per_atom": 77, "magnetic_order": "none"}, "notes_on_the_results": {"notes": ["By Löwdin's projections, Al's p orbital along the axis of Vzz holds 0.72 electrons, and the two across it 0.78 each on average. These counts move charge from anions to cations, so they compare only between sites with like neighbours, and to about 0.03 electron. In our tests an imbalance of under 0.2 electron followed the gradient poorly.", "At Ca1, Ca2, In1 and In2, a coarser mesh of k-points may change the gradient by up to a quarter, or by 0.04 × 10²¹ V/m² where it is small."]}, "run_times": {"this_property": ["r²SCAN single point with electric field gradients, 2 runs (9 atoms): 13 s (810 k-points) and 26 s (1,920 k-points) on 16 vCPUs (AMD EPYC).", "r²SCAN single point (9 atoms, 480 k-points): 12 s on 16 vCPUs (AMD EPYC).", "Together these used 14 vCPU-minutes."]}}